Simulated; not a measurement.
{"formula": "Ag2CdSnS4", "space_group": "I-42m", "property": "surface energy and band edges", "of": {"face": "(1 0 2)", "termination": "Ag2CdSnS4, with Ag2CdSnS4 at 2.06 Å beneath it as cut"}, "method": {"name": "r²SCAN+rVV10 on a slab, with HSE06 for the band edges that are marked so", "program": "dft", "known_error": "In our tests on ten faces, ionisation energies were on average 0.4 eV off in HSE06 and 0.8 in r²SCAN, and up to 1.1 and 1.7 too low (MgO), and seven faces' affinities 0.3 and 0.4 eV off on average, and up to 0.9 and 1.2; the surface energy is untested."}, "notes": ["The cut breaks 4.3 Ag–S (2.53 Å), 2.1 Cd–S (2.55 Å) and 2.1 Sn–S (2.42 Å) bonds per nm², for the two new faces together.", "The slab is bare and stoichiometric. A learned potential (PET-OMat) chose its cut and starting positions, from which r²SCAN+rVV10 relaxed it, with its middle held. A reconstruction may have been missed.", "The values leave out spin–orbit coupling.", "The remaining notes are on the crystal's structure and ground state.", "r²SCAN+rVV10 puts Cu's and Ag's filled d levels too high, so such a compound's gap is typically 0.6 to 1.1 eV too narrow, and can close."], "caution": "The crystal's structure or ground state is in some doubt; see the notes after the results.", "structure": {"cell": {"a": 5.705, "c": 11.887}, "sites": [["Ag", "4d", 0, 0.5, 0.25], ["Cd", "2a", 0, 0, 0], ["Sn", "2b", 0, 0, 0.5], ["S", "8i", 0.24, 0.24, 0.3784]], "relaxed_in": "r²SCAN+rVV10", "starting_structure": "a calculated one from the Alexandria database", "slab": {"atoms": 64, "thickness_A": 16.5, "surface_cell": {"a": 5.7, "b": 16.48, "gamma": 90.0}}}, "values": {"surface_energy_J_per_m2": 0.59, "ionisation_energy_eV": 5.92, "electron_affinity_eV": 5.31, "ionisation_energy_hse06_eV": 6.36, "electron_affinity_hse06_eV": 5.05, "gap_at_face_eV": 0.61, "tensile_surface_stress_averaged_over_directions_N_per_m": 0.4, "outer_atoms_move_out_from_slab_middle_A": {"S": {"least": -0.04, "greatest": 0.45}, "Cd": -0.5, "Sn": -0.7, "Ag": {"least": -0.61, "greatest": -0.47}}}, "ground_state": {"method": "r²SCAN+rVV10", "program": "dft", "energy_above_hull_meV_per_atom": 13, "magnetic_order": "none"}, "notes_on_the_results": {"notes": ["The remaining notes are on the crystal's structure and ground state.", "Another structure of this formula, one from OQMD in space group Pc, lies 7 meV per atom below the crystal."]}, "run_times": {"this_property": ["The learned potential PET-OMat, first guess at the structure, which DFT may not use (8 atoms): 16 s on 4 vCPUs (AMD EPYC).", "The learned potential PET-OMat, screening and relaxations of candidate slabs, 3 runs (at most 128 atoms): from 35 s (1 face) to 4.8 min (13 faces) on 16 vCPUs, summing to 6.6 min.", "r²SCAN+rVV10 relaxation in a fixed cell, 6 runs (cell with vacuum): from 21 s (24 atoms, 16 k-points, 4 steps) to 2.1 min (64 atoms, 8 k-points, 6 steps) on 16 vCPUs (AMD EPYC), summing to 5.9 min.", "r²SCAN+rVV10 single point, 13 runs: from 10 s (8 atoms, 170 k-points) to 6.5 min (96 atoms, 25 k-points, cell with vacuum) on 16 vCPUs (AMD EPYC), summing to 18 min.", "r²SCAN+rVV10 single point, 4 runs: from 21 s (8 atoms, 150 k-points) to 46 s (40 atoms, 3 k-points, cell with vacuum) on 4 vCPUs (AMD EPYC), summing to 2.1 min.", "r²SCAN+rVV10 single point with band energies, 3 runs (cell with vacuum): from 51 s (32 atoms, 25 k-points, bands at 28 k-points) to 3.2 min (64 atoms, 10 k-points, bands at 18 k-points) on 16 vCPUs (AMD EPYC), summing to 5.7 min.", "r²SCAN+rVV10 single point with band energies, 2 runs (8 atoms, bands at 1 k-point): 11 s (75 k-points) and 12 s (5×5×5 k-mesh) on 4 vCPUs (AMD EPYC).", "HSE06 single point with band energies (8 atoms, 75 k-points, bands at 1 k-point): 21 s on 16 vCPUs (AMD EPYC).", "HSE06 single point, 3 runs (cell with vacuum): from 4.5 min (24 atoms, 9 k-points) to 27 min (40 atoms, 3 k-points) on 16 vCPUs (AMD EPYC), summing to 47 min.", "Together these used 22 vCPU-hours.", "These runs were for 4 cuts of its faces together."]}}